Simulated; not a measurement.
{"formula": "NbV5Ga6", "space_group": "P2/m", "property": "electric field gradients and quadrupole couplings", "method": {"name": "r²SCAN", "program": "dft", "known_error": "In our tests on 74 crystals, none a known magnet or with a U, 83 quadrupole couplings lay typically 10% from the measured ones, but small ones can be far off, and in four salts with nearly degenerate d orbitals Fe's Mössbauer splittings were mostly 1.6 to 3 times too large."}, "notes": ["The gradients are for atoms at rest. Vzz is the tensor's principal value of largest size. A coupling is the size of eQVzz/h, for the isotope's tabulated quadrupole moment Q (Stone, IAEA, INDC(NDS)-0833, 2021). A site's number counts its element's sites in the structure's order.", "The gradients are those of the magnetic state, whose order, uneven filling of the orbitals or slight distortion can give a site a gradient or an asymmetry that the structure's symmetry forbids. Where it makes a site's atoms differ, the largest is given. An NQR line leaves out the hyperfine field of that order, which would split it.", "The remaining notes are on the crystal's structure and ground state.", "r²SCAN can give a metal moments that are too large, or that the real one lacks, and can choose the wrong order.", "r²SCAN's large moments on V made several metals' volumes over 5% too large in our tests."], "structure": {"cell": {"a": 4.783, "b": 5.486, "c": 6.733, "beta": 90.54}, "sites": [["Nb", "1a", 0, 0, 0], ["V", "1b", 0, 0.5, 0], ["V", "2m", 0.3397, 0, 0.333], ["V", "2n", 0.3244, 0.5, 0.3296], ["Ga", "2j", 0.5, 0.2569, 0], ["Ga", "4o", 0.171, 0.2527, 0.662]], "relaxed_in": "r²SCAN", "starting_structure": "a calculated one from the Alexandria database"}, "values": {"sites": {"Nb": {"Vzz_1e21_V_per_m2": 4.77, "asymmetry": 0.29, "isotope": "93Nb", "quadrupole_coupling_size_MHz": 36.9, "highest_NQR_line_MHz": 6.11}, "V1": {"Vzz_1e21_V_per_m2": 3.29, "asymmetry": 0.18, "isotope": "51V", "quadrupole_coupling_size_MHz": 4.14, "highest_NQR_line_MHz": 0.884}, "V2": {"Vzz_1e21_V_per_m2": 2.94, "asymmetry": 0.22, "isotope": "51V", "quadrupole_coupling_size_MHz": 3.69, "highest_NQR_line_MHz": 0.788}, "V3": {"Vzz_1e21_V_per_m2": 1.37, "asymmetry": 0.22, "isotope": "51V", "quadrupole_coupling_size_MHz": 1.73, "highest_NQR_line_MHz": 0.368}, "Ga1": {"Vzz_1e21_V_per_m2": -7.83, "asymmetry": 0.1, "Vzz_axis": "at 90° to its shortest bond (to Ga)", "isotope": "69Ga", "quadrupole_coupling_size_MHz": 32.4, "highest_NQR_line_MHz": 16.2}, "Ga2": {"Vzz_1e21_V_per_m2": -6.91, "asymmetry": 0.26, "Vzz_axis": "at 87° to its shortest bond (to Ga)", "isotope": "69Ga", "quadrupole_coupling_size_MHz": 28.6, "highest_NQR_line_MHz": 14.4}}}, "ground_state": {"method": "r²SCAN", "program": "dft", "energy_above_hull_meV_per_atom": 42, "magnetic_order": "antiferromagnetic"}, "notes_on_the_results": {"notes": ["By Löwdin's projections, Ga1's p orbital along the axis of Vzz holds 0.97 electrons, and the two across it 0.75 each on average; Ga2's p orbital along the axis of Vzz holds 0.98 electrons, and the two across it 0.77 each on average. These counts move charge from anions to cations, so they compare only between sites with like neighbours, and to about 0.03 electron. In our tests such counts followed large changes of a gradient, but not always those of about 10%.", "At Nb, V1, V2 and V3, a coarser mesh of k-points may change the gradient by up to a quarter, or by 0.04 × 10²¹ V/m² where it is small."]}, "run_times": {"this_property": ["r²SCAN single point with electric field gradients, 2 runs (24 atoms, spin-polarised): 2.1 min (270 k-points) and 2.8 min (540 k-points) on 16 vCPUs (Intel Xeon).", "r²SCAN single point (24 atoms, 270 k-points, spin-polarised): 2.5 min on 16 vCPUs (Intel Xeon).", "Together these used 2.0 vCPU-hours."]}}